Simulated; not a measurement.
{"title": "Ge (adatom) + In (top layer) → Ge (top layer) + In (adatom), on InN(10-10), with its path", "sort": "an adatom's exchange into the top layer", "process": "epitaxy on InN from the vapour, or its doping, pretreatment or contamination", "equation": "Ge (adatom) + In (top layer) → Ge (top layer) + In (adatom)", "surface": "InN(10-10): the unreconstructed m-plane. It is clean. Before the step it holds one adatom, in the lowest place that was found outside the top layer. The displaced atom ends wherever the lowest path that was found leaves it, which needn't be its own lowest place.", "series": [{"series": "an adatom's exchange into the top layer, as the dopant changes (its sublattice: cation sites; crystal: InN; face: (10-10); cover: none)", "what_changes": "the dopant", "here": "Ge"}, {"series": "an adatom's exchange into the top layer, as the crystal changes (dopant: Ge; its sublattice: cation sites; face: (10-10); cover: none)", "what_changes": "the crystal", "here": "InN"}, {"series": "an adatom's exchange into the top layer, as the face changes (dopant: Ge; its sublattice: cation sites; crystal: InN; cover: none)", "what_changes": "the face", "here": "(10-10)"}], "method": {"slab": "The slab has 6 atomic layers, and was built at the bulk's r²SCAN+rVV10 lattice constants. Its lowest two layers are held, as is the underside's ending of H. The top's reconstruction and cover were chosen, and weren't tested against others. For this record DFT relaxed all but the 48 held atoms of the slab's 113 (In₄₈GeN₄₈H₁₆), in a periodic cell of 14.15 by 11.41 Å at 90° (1.61 nm²) that is 22.5 Å high.", "dft": "Plane-wave PAW DFT in our DFT code, with a cutoff of 510 eV (around which the plane waves fade out), a 2×2 mesh of k-points shifted from Γ by 0.5 and 0.5 of a step, Gaussian smearing of 0.02 eV and a dipole correction. Structures were converged on r²SCAN+rVV10's own forces, to 0.03 eV/Å unless a doubt says otherwise, by our optimiser, in which a learned potential only chooses the next point. Each energy is then a single point with a search for lower electronic states, magnetic ones included. The values in HSE06-D3(BJ), rev-vdW-DF2 and RPBE are such single points on r²SCAN+rVV10's structures, and not those methods' own minima or saddles. RPBE has no dispersion term, so can put a state that dispersion binds, as it does a large adsorbed molecule, far too high.", "search": "Paths were searched with the potential PET-MAD (PET-MAD-S 1.6, learned from r²SCAN without spin), with D3(BJ) added. It relaxed 30 chains of images to 6 given ends, and found 25 paths, repeats included. 3 of the lowest paths were then tried in DFT. The record gives one that runs downhill from the gas if there is one, and otherwise the lowest, preferring those without side reactions. Each saddle has a negative curvature in DFT, and was followed down on both sides. A lower path, or another reaction altogether, may exist.", "zero_point_terms": "They are harmonic, from the vibrations of 5 atoms at and around the reacting bonds, with all the others held. Each is for r²SCAN+rVV10's own states, and needn't suit a method whose value is between others.", "warnings": "The optimiser's points go through the program's interface for dynamics, which can warn of a trajectory's energy whenever the search jumps to an unrelated structure. A real change of electronic state at a given structure shows against its single point, and is then listed as a doubt."}, "known_errors": ["This sort of step hasn't been checked against measurements. Where 17 of our saddles' energies from the gas were set against experiments, mostly for small molecules on silicon and metals, r²SCAN+rVV10 was off by 0.38 eV on average (70% of their mean size), and too low in 16. On the same structures the error was 0.30 eV (55%) in rev-vdW-DF2, 0.28 eV (51%) in RPBE.", "In 94 random steps of this kind, a second search with two to four times the tries found a path more than 0.1 eV lower, or one with no barrier, in 6, where barriers averaged 1.0 eV. Six slower ones hadn't ended, and neither search can find a mechanism that wasn't among its routes.", "On our structures, mostly of non-metals, VASP's single points repeated 133 of r²SCAN+rVV10's barriers to 0.008 eV on average (1% of their mean size), and 159 reaction energies to 0.012 eV (1%). A finer k-mesh moved such values by under 0.01 eV on average (under 1%), and by 0.17 eV at most.", "Energies are electronic ones, extrapolated to no smearing, with no zero-point, thermal or entropy terms and no spin–orbit coupling. They hold for this slab and coverage, and the slab's size wasn't varied for this case."], "reacting_bonds": {"site_and_mechanism": "the Ge adatom takes a top In atom's place, and pushes it out onto the surface"}, "outcome": "One saddle was found on the path.", "values": [{"quantity": "barrier", "definition": "The energy of the saddle less that of the surface before the step.", "eV": {"r²SCAN+rVV10": 0.69, "HSE06-D3(BJ)": 0.78, "rev-vdW-DF2": 0.63, "RPBE": 0.7}, "agreement": "The slab's 3 methods with dispersion span 0.15 eV, or 22% of r²SCAN+rVV10's value.", "zero_point_term_to_add_eV": {"r²SCAN+rVV10": 0.0}}, {"quantity": "reverse barrier", "definition": "The energy of the saddle less that of the path's end.", "eV": {"r²SCAN+rVV10": 1.7, "HSE06-D3(BJ)": 1.82, "rev-vdW-DF2": 1.74, "RPBE": 1.82}, "agreement": "The slab's 3 methods with dispersion span 0.12 eV, or 7% of r²SCAN+rVV10's value.", "zero_point_term_to_add_eV": {"r²SCAN+rVV10": -0.01}}, {"quantity": "reaction energy", "definition": "The energy of the path's end less that of the surface before the step. It's negative where the step releases energy. The product is the minimum in which this path ends, and may not be the lowest.", "eV": {"r²SCAN+rVV10": -1.01, "HSE06-D3(BJ)": -1.04, "rev-vdW-DF2": -1.11, "RPBE": -1.12}, "agreement": "The slab's 3 methods with dispersion agree on the sign, and span 0.10 eV, or 10% of r²SCAN+rVV10's value. RPBE, without dispersion, has the same sign as r²SCAN+rVV10.", "zero_point_term_to_add_eV": {"r²SCAN+rVV10": 0.01}}], "rate_constants": {"about": "log₁₀ of rates in s⁻¹ over one saddle at one site, by harmonic transition-state theory. Each takes its method's energies, and r²SCAN+rVV10's quantum vibrations of the atoms that the zero-point terms cover, with those under 50 cm⁻¹ raised to that. The spread is that of the methods with dispersion. It isn't the whole error, since tunnelling, other paths, anharmonic motion and the other atoms' entropy are left out. None is given where a barrier is too low for the theory, or from a molecule that the method binds by under 3kT. They haven't been checked against measurements, and aren't rates of growth or etching.", "tables": [{"of": "From the surface before the step over the saddle.", "rates": [{"celsius": 400, "log10_per_second": {"r²SCAN+rVV10": 7.0, "HSE06-D3(BJ)": 6.3, "rev-vdW-DF2": 7.4, "RPBE": 6.9}, "spread_in_decades": 1.1}, {"celsius": 550, "log10_per_second": {"r²SCAN+rVV10": 7.9, "HSE06-D3(BJ)": 7.4, "rev-vdW-DF2": 8.3, "RPBE": 7.9}, "spread_in_decades": 0.9}, {"celsius": 700, "log10_per_second": {"r²SCAN+rVV10": 8.6, "HSE06-D3(BJ)": 8.1, "rev-vdW-DF2": 8.9, "RPBE": 8.5}, "spread_in_decades": 0.8}]}, {"of": "Backwards from the path's end over the saddle.", "rates": [{"celsius": 400, "log10_per_second": {"r²SCAN+rVV10": -0.2, "HSE06-D3(BJ)": -1.1, "rev-vdW-DF2": -0.5, "RPBE": -1.1}, "spread_in_decades": 0.9}, {"celsius": 550, "log10_per_second": {"r²SCAN+rVV10": 2.1, "HSE06-D3(BJ)": 1.4, "rev-vdW-DF2": 1.8, "RPBE": 1.4}, "spread_in_decades": 0.7}, {"celsius": 700, "log10_per_second": {"r²SCAN+rVV10": 3.7, "HSE06-D3(BJ)": 3.1, "rev-vdW-DF2": 3.5, "RPBE": 3.1}, "spread_in_decades": 0.6}]}]}, "notes": ["HSE06-D3(BJ)'s values are less sure, since the program warned of the path's end (dispersion reference change)."], "states": {"about": "All of these are r²SCAN+rVV10's, unless a key names another method. An atom's number is its place in the cell, and a bonded neighbour is any atom within about 1.3 times the sum of the covalent radii, which at a saddle can be a mere contact. Energies count from the surface before the step, with any arriving gas far away. An imaginary wavenumber is from DFT's curvature along a direction that the optimiser's model gave, so its size is a lower limit. A slab's gap and edges are those of the whole thin slab at its k-points, surface states and underside included, so they aren't the material's own. Those points omit Γ, so they can overstate even the slab's gap, and serve only to compare states. The dipole is the whole cell's, and is positive where its positive end is on top.", "in_order": [{"state": "the surface before the step", "is": "a minimum", "energy_eV": 0.0, "bonded_neighbours_Å": {"Ge113": "N6 1.80, In2 2.85", "In2": "N22 2.18, N23 2.18, Ge113 2.85"}, "bader_charges_e": {"Ge113": 0.74, "In2": 0.82}, "gap_eV": {"r²SCAN+rVV10": 1.01, "HSE06-D3(BJ)": 1.51}, "band_edges_from_the_vacuum_eV": {"r²SCAN+rVV10": {"highest_filled": -5.06, "lowest_empty": -4.04}, "HSE06-D3(BJ)": {"highest_filled": -5.25, "lowest_empty": -3.74}}, "dipole_e_Å": 0.62}, {"state": "the path's start", "is": "a minimum", "energy_eV": 0.0}, {"state": "the saddle", "is": "a saddle", "energy_eV": 0.69, "imaginary_wavenumber_per_cm": 55, "bonded_neighbours_Å": {"Ge113": "N6 1.77, In2 2.76, In1 3.02", "In2": "N14 2.27, N23 2.34, Ge113 2.76"}, "bader_charges_e": {"Ge113": 0.84, "In2": 0.75}, "gap_eV": {"r²SCAN+rVV10": 0.79, "HSE06-D3(BJ)": 1.21}, "dipole_e_Å": 0.59, "other_bonds_since_the_reactants": "In1–Ge113 and In2–N14 formed, and In2–N22 and N6–In10 parted"}, {"state": "the path's end", "is": "a minimum", "energy_eV": -1.01, "bonded_neighbours_Å": {"Ge113": "N6 1.83, N22 2.01, N23 2.01, In2 3.11", "In2": "N14 2.27, Ge113 3.11"}, "bader_charges_e": {"Ge113": 1.21, "In2": 0.53}, "gap_eV": {"r²SCAN+rVV10": 0.44, "HSE06-D3(BJ)": 0.72}, "dipole_e_Å": 0.61, "other_bonds_since_the_reactants": "In2–N14, N22–Ge113 and N23–Ge113 formed, and In2–N22, In2–N23 and N6–In10 parted"}]}, "structures": {"about": "Positions in Å of the reacting groups and the atoms that hold them, with the vacuum along +z. The slab is periodic in its plane, so two bonded atoms may be printed a cell apart. The minima and saddles are r²SCAN+rVV10's.", "the path's start": "In1 1.82 2.93 14.54; In2 5.31 2.63 15.07; N6 5.31 5.95 15.01; N14 5.31 -0.90 14.78; N22 3.62 2.08 13.81; N23 7.00 2.08 13.81; Ge113 5.29 5.05 16.57", "the saddle": "In1 1.75 3.04 14.55; In2 5.92 1.42 15.73; N6 5.19 5.08 14.83; N14 5.41 -0.55 14.72; N22 3.60 2.26 13.92; N23 7.12 1.99 13.80; Ge113 4.43 3.75 15.72", "the path's end": "In1 1.84 2.98 14.54; In2 5.35 0.47 16.83; N6 5.31 4.65 14.56; N14 5.31 -0.68 14.87; N22 3.69 2.18 13.81; N23 6.92 2.18 13.81; Ge113 5.31 2.83 14.81"}, "run_times": ["relaxations with the learned potential PET-MAD and D3(BJ), 5 runs (113 atoms): 42 to 108 s each on 8 vCPUs (AMD EPYC, Intel Xeon).", "r²SCAN+rVV10 relaxation in our DFT code, with the learned potential PET-MAD choosing the steps, 5 runs (113 atoms): 106 to 247 s each on 16 vCPUs (AMD EPYC).", "r²SCAN+rVV10 single point in our DFT code, with a search for lower electronic states, 8 runs (113 atoms): 123 to 287 s each on 16 vCPUs (AMD EPYC, Intel Xeon).", "search for the step's paths with the learned potential PET-MAD and D3(BJ) (113 atoms): 3,395 s on 16 vCPUs (Intel Xeon).", "r²SCAN+rVV10 search for saddles and their ends in our DFT code, with the learned potential PET-MAD choosing the steps (113 atoms): 1,849 s on 16 vCPUs (AMD EPYC).", "rev-vdW-DF2 single point in our DFT code, with a search for lower electronic states (113 atoms): 138 s on 16 vCPUs (AMD EPYC).", "RPBE single point in our DFT code, with a search for lower electronic states (113 atoms): 114 s on 16 vCPUs (AMD EPYC).", "HSE06-D3(BJ) single point in our DFT code, with a search for lower electronic states (113 atoms): 21 s on one H200.", "rev-vdW-DF2 single points on 2 structures in our DFT code, with a search for lower electronic states (113 atoms): 386 s on 16 vCPUs (AMD EPYC).", "RPBE single points on 2 structures in our DFT code, with a search for lower electronic states (113 atoms): 169 s on 16 vCPUs (AMD EPYC).", "HSE06-D3(BJ) single points on 2 structures in our DFT code, with a search for lower electronic states (113 atoms): 43 s on one H200.", "r²SCAN+rVV10 force constants by finite differences in our DFT code, 3 runs (113 atoms): 406 to 957 s each on 16 vCPUs (AMD EPYC, Intel Xeon)."]}